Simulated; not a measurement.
{"formula": "LiSrSeBr", "space_group": "R-3m", "property": "relaxed structure and formation energy", "method": {"name": "r²SCAN+rVV10", "program": "dft", "known_error": "On layered crystals in our tests, it missed measured formation enthalpies by 0.08 eV per atom and volumes by 1.9% on average. Its competing phases and elements may have used any of our builds. Put on one zero, their energies agreed within 0.13 meV per atom in nine of ten, but about one magnetic run in fifty ended in another state."}, "notes": ["A learned potential took the relaxation's first steps, and DFT finished it. No distortion of lower symmetry was looked for, except any that an order of spins or orbitals brings, so the crystal may be unstable against one.", "The hull is built from a list of measured and predicted phases of these elements, in the same method. Most of those were relaxed by a learned potential and then loosely by DFT, which in a few left the potential's cell as it was.", "Our list of phases has no other structure of this formula, so none was compared.", "The gap in r²SCAN+rVV10 is typically 20 to 30% too narrow, by our tests."], "values": {"formation_energy_eV_per_atom": -2.001, "energy_above_hull_meV_per_atom": 60, "cohesive_energy_eV_per_atom": 3.94, "band_gap_eV": 3.82, "gap_is_direct": false, "least_direct_gap_eV": 4.16, "density_g_per_cm3": 3.78, "volume_Å3_per_atom": 27.82, "magnetic_order": "none", "dimensions_of_bonding": 2, "is_polar": false, "nearest_neighbours_Å": {"Li–Se": 2.56, "Sr–Br": 3.02}, "neighbours": {"Li": "4 Se (1 at 2.56 and 3 at 2.67 Å) [LiSe₄ tetrahedron]", "Sr": "3 Br at 3.02 Å and 3 Se at 3.12 Å [SrBr₃Se₃ octahedron]", "Se": "4 Li (1 at 2.56 and 3 at 2.67 Å) and 3 Sr at 3.12 Å", "Br": "3 Sr at 3.02 Å"}, "shortest_distances_of_other_pairs_Å": {"Li–Li": 3.05, "Li–Sr": 3.68}, "lowest_mixture_of_other_formulas": [{"formula": "LiBr", "space_group": "Fm-3m", "share_of_atoms": 0.5, "formation_energy_eV_per_atom": -1.736, "structure_is_from": "the Materials Project"}, {"formula": "SrSe", "space_group": "Fm-3m", "share_of_atoms": 0.5, "formation_energy_eV_per_atom": -2.388, "structure_is_from": "the Materials Project"}], "energy_above_that_mixture_meV_per_atom": 60}, "structure": {"cell": {"a": 4.388, "c": 40.044}, "sites": [["Li", "6c", 0, 0, 0.188], ["Sr", "6c", 0, 0, 0.4119], ["Se", "6c", 0, 0, 0.1241], ["Br", "6c", 0, 0, 0.2957]], "relaxed_in": "r²SCAN+rVV10", "before_relaxation": {"source": "a calculated one from the Alexandria database", "space_group": "R-3m", "cell": {"a": 4.435, "c": 42.226}, "sites": [["Li", "6c", 0, 0, 0.1871], ["Sr", "6c", 0, 0, 0.4157], ["Se", "6c", 0, 0, 0.1259], ["Br", "6c", 0, 0, 0.2901]]}}, "notes_on_the_results": {"notes": ["Through its 4 Se, Li shares edges with 3 Li and 3 Sr, and corners with 6 Li (Li–Se–Li 110°) and 6 Sr. Through its 3 Se and 3 Br, Sr shares edges with 3 Li and 6 Sr, and corners with 6 Li.", "The strongest bonds, judged by their lengths, form layers, and the shortest contact between those is Br–Br at 3.94 Å.", "The formation energy is relative to bcc Li, fcc Sr (ferromagnetic in r²SCAN+rVV10, unlike the real metal; the moments lower that metal by about 8 meV per Sr atom), trigonal Se and solid Br₂.", "No moments survive from a start with parallel spins.", "The band gap is indirect, from Γ to the zone-boundary point k = (0, 0.5, 1). The least direct gap lies at Γ. Here k is in the reciprocal axes of the conventional cell."]}, "run_times": {"relaxation_and_ground_state": ["The learned potential PET-MAD, first guess at the structure, which DFT may not use (8 atoms): 11 s on 4 vCPUs (Intel Xeon).", "r²SCAN+rVV10 single point (8 atoms, 49 k-points, spin-polarised): 11 s on 4 vCPUs (Intel Xeon).", "r²SCAN+rVV10 relaxation (8 atoms, 49 k-points, 6 steps): 14 s on 4 vCPUs (Intel Xeon).", "r²SCAN+rVV10 relaxation (8 atoms, 196 k-points, 2 steps): 8 s on 16 vCPUs (Intel Xeon).", "r²SCAN+rVV10 single point with band energies, 2 runs (8 atoms, 49 k-points): 6 s (bands at 41 k-points) and 6 s (bands at 13 k-points) on 4 vCPUs (Intel Xeon).", "Together these used 5.3 vCPU-minutes."]}}